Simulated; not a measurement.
{"formula": "VNi4Pt3", "space_group": "I4/mmm", "property": "magnetic ground state among collinear orders", "method": {"name": "r²SCAN", "program": "dft", "known_error": "On metals of V to Ni other than oxides and halides in our tests, it told rightly whether a magnet has a net moment or is an antiferromagnet in 82 of 96, made strong magnets' net moments 14% too large on average, and gave moments to 13 of 22 that have no magnetic order. Its competing phases and elements may have used any of our builds. Put on one zero, their energies agreed within 0.13 meV per atom in nine of ten, but about one magnetic run in fifty ended in another state."}, "notes": ["The moments are spins alone, and a site's is that within a sphere whose radius is about 0.4 of its atom's shortest bond.", "A label such as Pt1 counts that element's sites, in the structure's order.", "The values with spin–orbit coupling rest on a further run, with no atom moved and the spins started along c. All the others leave it out.", "Moments that are too large can reverse the polarisation's sign, as they do in iron.", "In our tests r²SCAN made most magnetic metals' net moments too large, a few by over half. A weak moment can be several times too large, and even a large one may not be real."], "caution": "Some of these results are doubtful; see the notes after them.", "values": {"magnetic_order": "ferrimagnetic", "kind_of_order_is_decided_in_this_method": false, "net_moment_μB_per_formula_unit": 0.3, "magnetisation_T": 0.034, "site_moments_μB": {"V": -1.0, "Ni": 0.3, "Pt1": 0.11, "Pt2": 0.12}, "spin_polarisation_at_fermi_level_percent": -36, "with_spin_orbit": {"sizes_of_spin_moments_μB": {"V": 0.95, "Ni": 0.28}, "net_spin_moment_μB_per_formula_unit": 0.27}, "without_it_on_the_same_k_points": {"sizes_of_spin_moments_μB": {"V": 1.02, "Ni": 0.31}, "net_spin_moment_μB_per_formula_unit": 0.32}, "list_of_orders": [{"order": "parallel spins on V with Ni opposed", "energy_meV_per_magnetic_atom": 0}, {"order": "spins opposed in all of the Ni–V pairs at 2.55 Å, all of the Ni–Ni pairs at 3.67 Å and none of the V–V pairs at 3.77 Å", "energy_meV_per_magnetic_atom": 6.3}, {"order": "spins opposed in all of the Ni–V pairs at 2.55 Å, none of the Ni–Ni pairs at 3.67 Å and 1/4 of the V–V pairs at 3.77 Å (0.5 μB on V and 0.2 μB on only 3/4 of the Ni)", "energy_meV_per_magnetic_atom": 26}]}, "structure": {"cell": {"a": 3.772, "c": 14.199}, "sites": [["V", "2a", 0, 0, 0], ["Ni", "8g", 0, 0.5, 0.1208], ["Pt", "2b", 0, 0, 0.5], ["Pt", "4e", 0, 0, 0.2522]], "relaxed_in": "r²SCAN", "starting_structure": "a calculated one from the Alexandria database"}, "ground_state": {"method": "r²SCAN", "program": "dft", "energy_above_hull_meV_per_atom": 72}, "notes_on_the_results": {"notes": ["By their coarse meshes of k-points, the list's energies can be several meV off.", "The polarisation is averaged over about 0.1 eV, and is negative since it favours the minority spin.", "The magnetic order is undecided, since the lowest states are too close to rank with confidence. The values are for one of them.", "No state is clearly lower than this one, of those found from seven collinear starts. The list's distances and energies, per V, are from rougher runs with fewer k-points, on the structure relaxed from parallel spins. With the two compared states relaxed and with the full k-points, the best other state (spins opposed in half of the Ni–V pairs at 2.55 Å, all of Ni–Ni at 3.67 Å and none of V–V at 3.77 Å) lies 1.9 meV per V lower. That is so slight that the state that parallel spins led to is shown by convention. The list leaves out further states, from +32 up."]}}